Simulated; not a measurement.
{"formula": "Ba2Ti6O11N2", "space_group": "C2/m", "property": "orbital make-up of the electronic states", "method": {"name": "r²SCAN, with Löwdin's projections of the states", "program": "our DFT code", "known_error": "In our tests on 61 crystals, our DFT code and VASP agreed within 0.05 eV on a centre and 1 point on a share nine times in ten, but another choice of orbitals often changes a share by 10 to 60% of itself, and typically moves a centre by 0.1 eV, or by 0.3 for an early metal's d and 0.7 for a metal's p."}, "notes": ["Our DFT code projects the states on free atoms' orbitals, made orthogonal by Löwdin's method, and our own script averages over energy, so counts and shares are approximate.", "A shell's centre is the mean energy of the middle 80% of its filled states, over all its element's atoms, and its marks are the means around their 10% and 90% points. Its count includes its share of the bonds, so a formally empty shell has one too.", "What a shell has below the lowest energy that is counted, as in the 2s bands of N, O and F, is left out, so its count can be short.", "Energies are from the valence-band top, and states are counted down to −12 eV, or −17 for Ba 5p. A shell may have gaps between its marks, so its centre is a mean and needn't be a level. Weight in a distant band can pull a mark far out, and the centre too.", "The shares of the highest filled and the lowest empty state are means over any states that are degenerate with them. Those within 0.3 eV can differ, since a flatter band nearby can outweigh that state.", "The rest of the states lies in shells that aren't named, such as most elements' outer s, or in no orbital, as between the atoms. Most metals' empty p shells aren't projected on, so their neighbours' counts and shares take in part of that weight.", "The empty d shell of Ba is projected on for the shares, and not for the counts.", "The d shell of Ba is wide enough to take in part of the neighbours' states, so its weight in the filled states can be too high.", "These states are calculated without spin–orbit coupling, which would split Ba 5p.", "The remaining notes are on the crystal's structure and ground state.", "The gap in r²SCAN is typically 20 to 30% too narrow, by our tests."], "values": {"filled_shells": {"Ba 5p": {"electrons_per_atom": 5.9, "centre_eV": -11.37, "lower_mark_eV": -11.5, "upper_mark_eV": -10.3}, "Ti 3d": {"electrons_per_atom": 2.0, "centre_eV": -3.75, "lower_mark_eV": -5.2, "upper_mark_eV": -1.7}, "O 2p": {"electrons_per_atom": 5.0, "centre_eV": -3.25, "lower_mark_eV": -5.1, "upper_mark_eV": -1.5}, "N 2p": {"electrons_per_atom": 4.1, "centre_eV": -2.13, "lower_mark_eV": -4.3, "upper_mark_eV": -0.4}}, "shares_within_0.3_eV_of_the_valence_band_top_percent": {"N 2p": 57, "O 2p": 28, "Ti 3d": 11, "Ba 5d": 1, "the rest": 3}, "shares_within_0.3_eV_of_the_conduction_band_bottom_percent": {"Ti 3d": 88, "O 2p": 8, "N 2p": 1, "Ba 5d": 1, "the rest": 2}, "shares_of_the_highest_filled_state_percent": {"N 2p": 61, "O 2p": 30, "Ti 3d": 5, "Ba 5d": 1, "the rest": 3}, "shares_of_the_lowest_empty_state_percent": {"Ti 3d": 87, "O 2p": 9, "N 2p": 1, "Ba 5d": 1, "the rest": 3}}, "structure": {"cell": {"a": 15.149, "b": 3.915, "c": 9.172, "beta": 98.81}, "sites": [["Ba", "4i", 0.455, 0, 0.2355], ["Ti", "4i", 0.1216, 0, 0.0872], ["Ti", "4i", 0.1725, 0, 0.4417], ["Ti", "4i", 0.242, 0, 0.7582], ["O", "2a", 0, 0, 0], ["O", "4i", 0.0753, 0, 0.2876], ["O", "4i", 0.1271, 0, 0.6169], ["O", "4i", 0.1615, 0, 0.9085], ["O", "4i", 0.2428, 0, 0.2291], ["O", "4i", 0.3616, 0, 0.8913], ["N", "4i", 0.2962, 0, 0.5799]], "relaxed_in": "r²SCAN", "starting_structure": "a calculated one from the Alexandria database"}, "ground_state": {"method": "r²SCAN", "program": "our DFT code", "energy_above_hull_meV_per_atom": 26, "magnetic_order": "none"}, "notes_on_the_results": {"notes": ["The highest energy at which Ba 5p holds most of the states is −11.05 eV, and the next band begins 5.15 eV above that.", "The remaining notes are on the crystal's structure and ground state.", "Another structure of this formula, one from the Materials Project in space group Cm, lies 10 meV per atom below the crystal."]}, "run_times": {"this_property": ["Our DFT code, r²SCAN single point with density of states, 2 runs (21 atoms, 147 k-points, 1,350-point k-mesh for the density of states): 58 to 66 s each on 16 vCPUs (AMD EPYC).", "Of these, the runs added for the analysis of the shells (methods run: r²SCAN) used 18 vCPU-minutes.", "Of these, the runs added for the analysis of the band edges (methods run: r²SCAN) used 15 vCPU-minutes.", "A calculation may also rest on runs that weren't added for it."]}}